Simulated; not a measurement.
{"material": "amorphous Ge₀.₉Dy₀.₁O₁.₉₅ on 4H-SiC", "family": "amorphous insulators on GaN and silicon carbide", "design": {"channel": "4H-SiC", "host": "Ge", "guest": "Dy", "share": 0.1, "nitrogen": 0}, "what": "one periodic stack of amorphous Ge₀.₉Dy₀.₁O₁.₉₅ and 4H-SiC(0001), with two interfaces", "formula": "Dy4C120Ge32H24O82Si120", "method": "Quenched from the melt with the learned potential PET-MAD, and partly relaxed in r²SCAN (our DFT code) with the channel's inner planes held. The barriers use this stack's line-up, HSE06 edges for the channel, and dielectric-dependent PBE0 edges for the vibrating glass. The channel is two mirrored halves, whose backs are capped with hydrogen and face each other across a gap.", "check_against_measurements": {"summary": "Barriers for holes were compared with 18 photoemission values from three groups, mostly of simple oxides on GaN. A change of insulator within one group's values was 0.63 eV off, against 1.03 eV for predicting no change, but among the metal oxides alone it was hardly better than predicting no change. Barriers for electrons failed the same check (1.6 eV off, no better than no change), and oxynitrides, the interface's own dipole and the other properties are unchecked.", "properties": {"barrier for holes": {"bar": "missed, with an error in a change of 0.63 eV, where 0.5 was allowed and predicting no change gives 1.03", "least_change_taken_as_resolved": "0.65 eV"}}, "failed": {"barrier for electrons": "an error in a change of 1.63 eV, against a bar of 0.50 and 1.60 for predicting no change"}}, "known_limit": "Against 12 measured cases on GaN and SiC, ten of this method's conduction edges were within about 0.8 eV, as often high as low. MgO's was about 3 eV too low, and that of an oxide of Al and Ti 1.5 eV too high. So a change in the barrier for electrons between insulators was no better than predicting none. Where our DFT code holds a lanthanide's 4f shell in the core, it uses pslibrary's PAW files with an added f projector. That projector was set by agreement with VASP, so a repeat in VASP isn't wholly independent.", "caveats": ["The learned potential treated Dy as Y. DFT has Dy with its 4f shell in the core, so the edges leave out any 4f levels.", "By our own rule, a cell is partly crystallised if its cations' strongest Bragg peak is over half a perfect crystal's. Glassy ones have 0.15 to 0.4 of it, and some lie between.", "The hybrid's gaps of these glasses can miss those of real films by about 2 eV either way. Silica's is 9.9 eV against a measured 8.9 (Afanas'ev and Stesmans, 2000), and MgO's barriers on GaN are 2.3 eV for holes and 0.1 for electrons, against a measured 1.2 and 2.8 (Supardan and colleagues, 2019)."], "quench_ps": 13.8, "partly_crystallised": false, "strongest_bragg_peak_of_the_cations": 0.282, "barriers_ev": {"electrons": 0.595, "holes": 2.491}, "r2scan_gap_at_one_k_point_ev": 2.728, "largest_force_left_ev_angstrom": 0.081, "structure_from_learned_potential": {"lattice_angstrom": [[9.228, 5.328, 0.0], [-9.228, 5.328, 0.0], [0.0, 0.0, 47.428]], "sites_fractional": [["Si", 0.0041, 0.5042, 0.5786], ["Si", 0.1703, 0.8407, 0.5773], ["Si", 0.0021, 0.0062, 0.5765], ["Si", 0.1654, 0.3354, 0.5779], ["Si", 0.336, 0.6803, 0.5795], ["Si", 0.3295, 0.1696, 0.5779], ["Si", 0.5035, 0.5038, 0.5778], ["Si", 0.6675, 0.8365, 0.5782], ["Si", 0.5013, 0.0063, 0.5771], ["Si", 0.6681, 0.339, 0.5786], ["Si", 0.8338, 0.6702, 0.5774], ["Si", 0.8359, 0.1705, 0.5765], ["C", 0.1673, 0.6722, 0.565], ["C", 0.3342, 0.0054, 0.5639], ["C", 0.1668, 0.1714, 0.5634], ["C", 0.334, 0.5068, 0.5668], ["C", 0.5032, 0.8393, 0.5645], ["C", 0.4995, 0.3343, 0.5649], ["C", 0.6682, 0.6709, 0.5643], ["C", 0.8338, 0.0017, 0.5642], ["C", 0.6688, 0.1726, 0.5651], ["C", 0.8361, 0.5036, 0.565], ["C", 0.0017, 0.8377, 0.5652], ["C", 0.0021, 0.3384, 0.5642], ["Si", 0.1668, 0.6675, 0.525], ["Si", 0.3334, 0.001, 0.5245], ["Si", 0.1668, 0.1677, 0.5243], ["Si", 0.3333, 0.5015, 0.5257], ["Si", 0.5004, 0.8339, 0.5249], ["Si", 0.4997, 0.333, 0.525], ["Si", 0.6667, 0.6673, 0.5247], ["Si", 0.8331, 0.9999, 0.5245], ["Si", 0.6668, 0.1679, 0.5249], ["Si", 0.8338, 0.5003, 0.525], ["Si", 0.0003, 0.8339, 0.5248], ["Si", 0.0005, 0.3345, 0.5246], ["C", 0.1667, 0.5, 0.5116], ["C", 0.3333, 0.8333, 0.5116], ["C", 0.1667, 1.0, 0.5116], ["C", 0.3333, 0.3333, 0.5116], ["C", 0.5, 0.6667, 0.5116], ["C", 0.5, 0.1667, 0.5116], ["C", 0.6667, 0.5, 0.5116], ["C", 0.8333, 0.8333, 0.5116], ["C", 0.6667, 1.0, 0.5116], ["C", 0.8333, 0.3333, 0.5116], ["C", 0.0, 0.6667, 0.5116], ["C", 0.0, 0.1667, 0.5116], ["Si", 0.1667, 0.5, 0.4716], ["Si", 0.3333, 0.8333, 0.4716], ["Si", 0.1667, 1.0, 0.4716], ["Si", 0.3333, 0.3333, 0.4716], ["Si", 0.5, 0.6667, 0.4716], ["Si", 0.5, 0.1667, 0.4716], ["Si", 0.6667, 0.5, 0.4716], ["Si", 0.8333, 0.8333, 0.4716], ["Si", 0.6667, 1.0, 0.4716], ["Si", 0.8333, 0.3333, 0.4716], ["Si", 0.0, 0.6667, 0.4716], ["Si", 0.0, 0.1667, 0.4716], ["C", 0.1667, 0.6667, 0.4583], ["C", 0.3333, 0.0, 0.4583], ["C", 0.1667, 0.1667, 0.4583], ["C", 0.3333, 0.5, 0.4583], ["C", 0.5, 0.8333, 0.4583], ["C", 0.5, 0.3333, 0.4583], ["C", 0.6667, 0.6667, 0.4583], ["C", 0.8333, 0.0, 0.4583], ["C", 0.6667, 0.1667, 0.4583], ["C", 0.8333, 0.5, 0.4583], ["C", 0.0, 0.8333, 0.4583], ["C", 0.0, 0.3333, 0.4583], ["Si", 0.1667, 0.6667, 0.4185], ["Si", 0.3333, 0.0, 0.4185], ["Si", 0.1667, 0.1667, 0.4185], ["Si", 0.3333, 0.5, 0.4185], ["Si", 0.5, 0.8333, 0.4185], ["Si", 0.5, 0.3333, 0.4185], ["Si", 0.6667, 0.6667, 0.4185], ["Si", 0.8333, 0.0, 0.4185], ["Si", 0.6667, 0.1667, 0.4185], ["Si", 0.8333, 0.5, 0.4185], ["Si", 0.0, 0.8333, 0.4185], ["Si", 0.0, 0.3333, 0.4185], ["C", 1.0, 0.5, 0.4054], ["C", 0.1667, 0.8333, 0.4054], ["C", 0.0, 0.0, 0.4054], ["C", 0.1667, 0.3333, 0.4054], ["C", 0.3333, 0.6667, 0.4054], ["C", 0.3333, 0.1667, 0.4054], ["C", 0.5, 0.5, 0.4054], ["C", 0.6667, 0.8333, 0.4054], ["C", 0.5, 1.0, 0.4054], ["C", 0.6667, 0.3333, 0.4054], ["C", 0.8333, 0.6667, 0.4054], ["C", 0.8333, 0.1667, 0.4054], ["Si", 1.0, 0.5, 0.3655], ["Si", 0.1667, 0.8333, 0.3655], ["Si", 0.0, 0.0, 0.3655], ["Si", 0.1667, 0.3333, 0.3655], ["Si", 0.3333, 0.6667, 0.3655], ["Si", 0.3333, 0.1667, 0.3655], ["Si", 0.5, 0.5, 0.3655], ["Si", 0.6667, 0.8333, 0.3655], ["Si", 0.5, 1.0, 0.3655], ["Si", 0.6667, 0.3333, 0.3655], ["Si", 0.8333, 0.6667, 0.3655], ["Si", 0.8333, 0.1667, 0.3655], ["C", 0.1667, 0.6667, 0.3522], ["C", 0.3333, 0.0, 0.3522], ["C", 0.1667, 0.1667, 0.3522], ["C", 0.3333, 0.5, 0.3522], ["C", 0.5, 0.8333, 0.3522], ["C", 0.5, 0.3333, 0.3522], ["C", 0.6667, 0.6667, 0.3522], ["C", 0.8333, 0.0, 0.3522], ["C", 0.6667, 0.1667, 0.3522], ["C", 0.8333, 0.5, 0.3522], ["C", 0.0, 0.8333, 0.3522], ["C", 0.0, 0.3333, 0.3522], ["H", 0.1667, 0.6667, 0.3296], ["H", 0.3333, 0.0, 0.3296], ["H", 0.1667, 0.1667, 0.3296], ["H", 0.3333, 0.5, 0.3296], ["H", 0.5, 0.8333, 0.3296], ["H", 0.5, 0.3333, 0.3296], ["H", 0.6667, 0.6667, 0.3296], ["H", 0.8333, 0.0, 0.3296], ["H", 0.6667, 0.1667, 0.3296], ["H", 0.8333, 0.5, 0.3296], ["H", 0.0, 0.8333, 0.3296], ["H", 0.0, 0.3333, 0.3296], ["Si", 0.0036, 0.5035, 0.9998], ["Si", 0.1666, 0.8331, 0.0005], ["Si", 0.9996, 0.0018, 0.0], ["Si", 0.1649, 0.3329, 0.9995], ["Si", 0.3334, 0.6688, 0.0006], ["Si", 0.3331, 0.1686, 0.001], ["Si", 0.5016, 0.5029, 0.0003], ["Si", 0.6674, 0.8353, 0.0012], ["Si", 0.4991, 0.0012, 0.9996], ["Si", 0.6674, 0.3358, 0.0005], ["Si", 0.8324, 0.6691, 0.9999], ["Si", 0.8341, 0.1681, 0.0003], ["C", 0.1673, 0.6679, 0.0143], ["C", 0.3335, 0.0012, 0.0133], ["C", 0.1667, 0.1678, 0.0133], ["C", 0.3327, 0.5, 0.0124], ["C", 0.5005, 0.8363, 0.013], ["C", 0.5007, 0.3357, 0.0136], ["C", 0.667, 0.6683, 0.0142], ["C", 0.8336, 0.0017, 0.0138], ["C", 0.6664, 0.1674, 0.0128], ["C", 0.8347, 0.5023, 0.0123], ["C", 0.9998, 0.8349, 0.0126], ["C", 0.0001, 0.3353, 0.0133], ["Si", 0.1666, 0.6666, 0.0535], ["Si", 0.3334, 1.0, 0.0531], ["Si", 0.1666, 0.1669, 0.0531], ["Si", 0.3329, 0.4996, 0.0528], ["Si", 0.5, 0.8342, 0.0531], ["Si", 0.5001, 0.3339, 0.0533], ["Si", 0.6668, 0.6668, 0.0535], ["Si", 0.8335, 0.0003, 0.0533], ["Si", 0.6665, 0.1665, 0.053], ["Si", 0.8336, 0.5004, 0.0528], ["Si", 0.9998, 0.8337, 0.0529], ["Si", 0.0002, 0.3339, 0.053], ["C", 0.1667, 0.5, 0.0662], ["C", 0.3333, 0.8333, 0.0662], ["C", 0.1667, 1.0, 0.0662], ["C", 0.3333, 0.3333, 0.0662], ["C", 0.5, 0.6667, 0.0662], ["C", 0.5, 0.1667, 0.0662], ["C", 0.6667, 0.5, 0.0662], ["C", 0.8333, 0.8333, 0.0662], ["C", 0.6667, 1.0, 0.0662], ["C", 0.8333, 0.3333, 0.0662], ["C", 0.0, 0.6667, 0.0662], ["C", 0.0, 0.1667, 0.0662], ["Si", 0.1667, 0.5, 0.1062], ["Si", 0.3333, 0.8333, 0.1062], ["Si", 0.1667, 1.0, 0.1062], ["Si", 0.3333, 0.3333, 0.1062], ["Si", 0.5, 0.6667, 0.1062], ["Si", 0.5, 0.1667, 0.1062], ["Si", 0.6667, 0.5, 0.1062], ["Si", 0.8333, 0.8333, 0.1062], ["Si", 0.6667, 1.0, 0.1062], ["Si", 0.8333, 0.3333, 0.1062], ["Si", 0.0, 0.6667, 0.1062], ["Si", 0.0, 0.1667, 0.1062], ["C", 0.1667, 0.6667, 0.1195], ["C", 0.3333, 0.0, 0.1195], ["C", 0.1667, 0.1667, 0.1195], ["C", 0.3333, 0.5, 0.1195], ["C", 0.5, 0.8333, 0.1195], ["C", 0.5, 0.3333, 0.1195], ["C", 0.6667, 0.6667, 0.1195], ["C", 0.8333, 0.0, 0.1195], ["C", 0.6667, 0.1667, 0.1195], ["C", 0.8333, 0.5, 0.1195], ["C", 0.0, 0.8333, 0.1195], ["C", 0.0, 0.3333, 0.1195], ["Si", 0.1667, 0.6667, 0.1593], ["Si", 0.3333, 0.0, 0.1593], ["Si", 0.1667, 0.1667, 0.1593], ["Si", 0.3333, 0.5, 0.1593], ["Si", 0.5, 0.8333, 0.1593], ["Si", 0.5, 0.3333, 0.1593], ["Si", 0.6667, 0.6667, 0.1593], ["Si", 0.8333, 0.0, 0.1593], ["Si", 0.6667, 0.1667, 0.1593], ["Si", 0.8333, 0.5, 0.1593], ["Si", 0.0, 0.8333, 0.1593], ["Si", 0.0, 0.3333, 0.1593], ["C", 1.0, 0.5, 0.1724], ["C", 0.1667, 0.8333, 0.1724], ["C", 0.0, 0.0, 0.1724], ["C", 0.1667, 0.3333, 0.1724], ["C", 0.3333, 0.6667, 0.1724], ["C", 0.3333, 0.1667, 0.1724], ["C", 0.5, 0.5, 0.1724], ["C", 0.6667, 0.8333, 0.1724], ["C", 0.5, 1.0, 0.1724], ["C", 0.6667, 0.3333, 0.1724], ["C", 0.8333, 0.6667, 0.1724], ["C", 0.8333, 0.1667, 0.1724], ["Si", 1.0, 0.5, 0.2123], ["Si", 0.1667, 0.8333, 0.2123], ["Si", 0.0, 0.0, 0.2123], ["Si", 0.1667, 0.3333, 0.2123], ["Si", 0.3333, 0.6667, 0.2123], ["Si", 0.3333, 0.1667, 0.2123], ["Si", 0.5, 0.5, 0.2123], ["Si", 0.6667, 0.8333, 0.2123], ["Si", 0.5, 1.0, 0.2123], ["Si", 0.6667, 0.3333, 0.2123], ["Si", 0.8333, 0.6667, 0.2123], ["Si", 0.8333, 0.1667, 0.2123], ["C", 0.1667, 0.6667, 0.2256], ["C", 0.3333, 0.0, 0.2256], ["C", 0.1667, 0.1667, 0.2256], ["C", 0.3333, 0.5, 0.2256], ["C", 0.5, 0.8333, 0.2256], ["C", 0.5, 0.3333, 0.2256], ["C", 0.6667, 0.6667, 0.2256], ["C", 0.8333, 0.0, 0.2256], ["C", 0.6667, 0.1667, 0.2256], ["C", 0.8333, 0.5, 0.2256], ["C", 0.0, 0.8333, 0.2256], ["C", 0.0, 0.3333, 0.2256], ["H", 0.1667, 0.6667, 0.2482], ["H", 0.3333, 0.0, 0.2482], ["H", 0.1667, 0.1667, 0.2482], ["H", 0.3333, 0.5, 0.2482], ["H", 0.5, 0.8333, 0.2482], ["H", 0.5, 0.3333, 0.2482], ["H", 0.6667, 0.6667, 0.2482], ["H", 0.8333, 0.0, 0.2482], ["H", 0.6667, 0.1667, 0.2482], ["H", 0.8333, 0.5, 0.2482], ["H", 0.0, 0.8333, 0.2482], ["H", 0.0, 0.3333, 0.2482], ["O", 0.8881, 0.4962, 0.7551], ["O", 0.6022, 0.5785, 0.8004], ["Ge", 0.3805, 0.1251, 0.6859], ["O", 0.3729, 0.9917, 0.8217], ["Ge", 0.666, 0.6748, 0.9515], ["O", 0.3346, 0.0338, 0.6528], ["O", 0.328, 0.6769, 0.9663], ["Ge", 0.2007, 0.8645, 0.7616], ["O", 0.518, 0.4989, 0.6114], ["O", 0.0551, 0.4, 0.7873], ["Ge", 0.7842, 0.345, 0.7345], ["O", 0.9877, 0.3026, 0.6565], ["O", 0.3917, 0.9386, 0.7594], ["O", 0.0407, 0.8802, 0.6586], ["Ge", 0.3292, 0.19, 0.777], ["O", 0.1851, 0.0095, 0.7782], ["O", 0.1427, 0.7077, 0.7824], ["O", 0.1393, 0.1623, 0.6555], ["O", 0.971, 0.4496, 0.8425], ["Dy", 0.0819, 0.3353, 0.8269], ["Ge", 0.0631, 0.5345, 0.7668], ["O", 0.5772, 0.7956, 0.8301], ["O", 0.5158, 0.518, 0.9656], ["O", 0.5152, 0.4284, 0.9025], ["Ge", 0.6242, 0.4922, 0.6963], ["O", 0.3336, 0.5163, 0.8246], ["Ge", 0.4988, 0.1716, 0.8289], ["O", 0.2267, 0.7095, 0.9164], ["O", 0.8635, 0.5188, 0.6567], ["Ge", 0.1612, 0.0078, 0.6346], ["O", 0.1661, 0.8209, 0.9662], ["O", 0.3364, 0.7152, 0.613], ["O", 0.0756, 0.5317, 0.6828], ["O", 0.151, 0.2967, 0.7048], ["Ge", 0.6839, 0.893, 0.6471], ["O", 0.2907, 0.3322, 0.7814], ["O", 0.0202, 0.5183, 0.9652], ["Ge", 0.4909, 0.0971, 0.7406], ["O", 0.0908, 0.1346, 0.8311], ["O", 0.8326, 0.6692, 0.612], ["Ge", 0.1718, 0.6719, 0.95], ["O", 0.7358, 0.3561, 0.8856], ["O", 0.6633, 0.8252, 0.9666], ["O", 0.4154, 0.2111, 0.7444], ["Ge", 0.9943, 0.1645, 0.9501], ["O", 0.854, 0.0318, 0.655], ["Dy", 0.3626, 0.3888, 0.6447], ["O", 0.1491, 0.3168, 0.965], ["O", 0.885, 0.2843, 0.7157], ["Ge", 0.782, 0.8255, 0.7054], ["O", 0.8459, 0.1683, 0.6104], ["Ge", 0.7291, 0.5157, 0.6327], ["O", 0.6617, 0.7855, 0.6769], ["Ge", 0.4042, 0.6828, 0.8443], ["O", 0.8667, 0.8368, 0.8185], ["O", 0.5057, 0.5231, 0.7173], ["O", 0.1527, 0.3189, 0.6127], ["Ge", 0.5513, 0.2954, 0.8894], ["O", 0.6813, 0.8101, 0.7357], ["O", 0.9969, 0.0136, 0.9655], ["Dy", 0.4596, 0.8789, 0.912], ["O", 0.4172, 0.6266, 0.7659], ["O", 0.4826, 0.0654, 0.7039], ["O", 0.3039, 0.1651, 0.6124], ["Ge", 0.0026, 0.9596, 0.8428], ["O", 0.4775, 0.2594, 0.8003], ["O", 0.4965, 0.0147, 0.964], ["O", 0.6852, 0.3802, 0.7095], ["O", 0.1881, 0.8659, 0.6127], ["Ge", 0.0929, 0.1198, 0.6928], ["O", 0.1513, 0.5286, 0.7352], ["Ge", 0.9875, 0.4594, 0.6487], ["O", 0.448, 0.2329, 0.8592], ["O", 0.677, 0.2129, 0.8323], ["O", 0.8903, 0.2003, 0.8634], ["O", 0.1042, 0.8751, 0.8522], ["O", 0.6767, 0.3544, 0.6134], ["O", 0.4925, 0.1589, 0.916], ["O", 0.6663, 0.1899, 0.7536], ["Ge", 0.573, 0.6002, 0.8877], ["O", 0.0206, 0.5102, 0.6132], ["Dy", 0.0414, 0.7338, 0.689], ["O", 0.1146, 0.8055, 0.7299], ["Ge", 0.6888, 0.7151, 0.8261], ["O", 0.2543, 0.7694, 0.6633], ["O", 0.6669, 0.8296, 0.6128], ["Ge", 0.8158, 0.3174, 0.8566], ["O", 0.8944, 0.9396, 0.8731], ["Ge", 0.4997, 0.6705, 0.7328], ["O", 0.6844, 0.9916, 0.9026], ["O", 0.5123, 0.8806, 0.6556], ["Ge", 0.3566, 0.8766, 0.6325], ["Ge", 0.381, 0.7182, 0.6763], ["O", 0.3449, 0.1722, 0.9662], ["O", 0.2129, 0.0623, 0.7029], ["Ge", 0.854, 0.0641, 0.8887], ["Ge", 0.4991, 0.1771, 0.952], ["O", 0.9337, 0.9953, 0.7093], ["O", 0.666, 0.7121, 0.9163], ["O", 0.2597, 0.7116, 0.8423], ["O", 0.6714, 0.6167, 0.8576], ["O", 0.4126, 0.7424, 0.7123], ["O", 0.8182, 0.6716, 0.9652], ["O", 0.4423, 0.6559, 0.8803], ["O", 0.3461, 0.5547, 0.6642], ["O", 0.8437, 0.1667, 0.9658], ["O", 0.6554, 0.326, 0.9657], ["Ge", 0.4189, 0.5097, 0.7916], ["Ge", 0.2698, 0.8806, 0.8499], ["O", 0.4962, 0.0128, 0.6113], ["O", 0.8052, 0.6716, 0.7032], ["O", 0.0124, 0.0188, 0.6116], ["O", 0.4475, 0.3078, 0.68], ["Ge", 0.9857, 0.1713, 0.6321], ["Ge", 0.0673, 0.4014, 0.7084], ["O", 0.9935, 0.164, 0.9142], ["O", 0.3881, 0.9428, 0.8779], ["O", 0.6241, 0.5315, 0.6593]]}, "structure_after_r2scan": {"lattice_angstrom": [[9.228, 5.328, 0.0], [-9.228, 5.328, 0.0], [0.0, 0.0, 47.428]], "sites_fractional": [["Si", 0.0035, 0.4999, 0.5783], ["Si", 0.1691, 0.8358, 0.5769], ["Si", 0.0007, 0.0016, 0.576], ["Si", 0.1648, 0.3309, 0.5779], ["Si", 0.3349, 0.6749, 0.5791], ["Si", 0.3289, 0.1649, 0.5777], ["Si", 0.5012, 0.4998, 0.578], ["Si", 0.6667, 0.833, 0.578], ["Si", 0.5005, 0.0016, 0.5773], ["Si", 0.667, 0.3349, 0.5782], ["Si", 0.832, 0.6658, 0.5776], ["Si", 0.8352, 0.1667, 0.5767], ["C", 0.1664, 0.6681, 0.5648], ["C", 0.3337, 0.0014, 0.5639], ["C", 0.1661, 0.1673, 0.5633], ["C", 0.3328, 0.5027, 0.5666], ["C", 0.5023, 0.8355, 0.5644], ["C", 0.4986, 0.3312, 0.5648], ["C", 0.6669, 0.6671, 0.5645], ["C", 0.8328, 0.9986, 0.5641], ["C", 0.6679, 0.1686, 0.5652], ["C", 0.8355, 0.5003, 0.565], ["C", 0.0002, 0.8333, 0.5651], ["C", 0.0012, 0.3345, 0.5642], ["Si", 0.1665, 0.6668, 0.5249], ["Si", 0.3335, 0.0004, 0.5245], ["Si", 0.1667, 0.1671, 0.5243], ["Si", 0.333, 0.5007, 0.5256], ["Si", 0.5004, 0.8333, 0.5249], ["Si", 0.4994, 0.3324, 0.525], ["Si", 0.6665, 0.6667, 0.5248], ["Si", 0.833, 0.9994, 0.5245], ["Si", 0.6667, 0.1671, 0.525], ["Si", 0.8338, 0.4998, 0.525], ["Si", 1.0, 0.8331, 0.5247], ["Si", 0.0004, 0.3338, 0.5247], ["C", 0.1667, 0.5, 0.5116], ["C", 0.3333, 0.8333, 0.5116], ["C", 0.1667, 1.0, 0.5116], ["C", 0.3333, 0.3333, 0.5116], ["C", 0.5, 0.6667, 0.5116], ["C", 0.5, 0.1667, 0.5116], ["C", 0.6667, 0.5, 0.5116], ["C", 0.8333, 0.8333, 0.5116], ["C", 0.6667, 1.0, 0.5116], ["C", 0.8333, 0.3333, 0.5116], ["C", 0.0, 0.6667, 0.5116], ["C", 0.0, 0.1667, 0.5116], ["Si", 0.1667, 0.5, 0.4716], ["Si", 0.3333, 0.8333, 0.4716], ["Si", 0.1667, 1.0, 0.4716], ["Si", 0.3333, 0.3333, 0.4716], ["Si", 0.5, 0.6667, 0.4716], ["Si", 0.5, 0.1667, 0.4716], ["Si", 0.6667, 0.5, 0.4716], ["Si", 0.8333, 0.8333, 0.4716], ["Si", 0.6667, 1.0, 0.4716], ["Si", 0.8333, 0.3333, 0.4716], ["Si", 0.0, 0.6667, 0.4716], ["Si", 0.0, 0.1667, 0.4716], ["C", 0.1667, 0.6667, 0.4583], ["C", 0.3333, 0.0, 0.4583], ["C", 0.1667, 0.1667, 0.4583], ["C", 0.3333, 0.5, 0.4583], ["C", 0.5, 0.8333, 0.4583], ["C", 0.5, 0.3333, 0.4583], ["C", 0.6667, 0.6667, 0.4583], ["C", 0.8333, 0.0, 0.4583], ["C", 0.6667, 0.1667, 0.4583], ["C", 0.8333, 0.5, 0.4583], ["C", 0.0, 0.8333, 0.4583], ["C", 0.0, 0.3333, 0.4583], ["Si", 0.1667, 0.6667, 0.4185], ["Si", 0.3333, 0.0, 0.4185], ["Si", 0.1667, 0.1667, 0.4185], ["Si", 0.3333, 0.5, 0.4185], ["Si", 0.5, 0.8333, 0.4185], ["Si", 0.5, 0.3333, 0.4185], ["Si", 0.6667, 0.6667, 0.4185], ["Si", 0.8333, 0.0, 0.4185], ["Si", 0.6667, 0.1667, 0.4185], ["Si", 0.8333, 0.5, 0.4185], ["Si", 0.0, 0.8333, 0.4185], ["Si", 0.0, 0.3333, 0.4185], ["C", 1.0, 0.5, 0.4054], ["C", 0.1667, 0.8333, 0.4054], ["C", 0.0, 0.0, 0.4054], ["C", 0.1667, 0.3333, 0.4054], ["C", 0.3333, 0.6667, 0.4054], ["C", 0.3333, 0.1667, 0.4054], ["C", 0.5, 0.5, 0.4054], ["C", 0.6667, 0.8333, 0.4054], ["C", 0.5, 1.0, 0.4054], ["C", 0.6667, 0.3333, 0.4054], ["C", 0.8333, 0.6667, 0.4054], ["C", 0.8333, 0.1667, 0.4054], ["Si", 1.0, 0.5, 0.3655], ["Si", 0.1667, 0.8333, 0.3655], ["Si", 0.0, 0.0, 0.3655], ["Si", 0.1667, 0.3333, 0.3655], ["Si", 0.3333, 0.6667, 0.3655], ["Si", 0.3333, 0.1667, 0.3655], ["Si", 0.5, 0.5, 0.3655], ["Si", 0.6667, 0.8333, 0.3655], ["Si", 0.5, 1.0, 0.3655], ["Si", 0.6667, 0.3333, 0.3655], ["Si", 0.8333, 0.6667, 0.3655], ["Si", 0.8333, 0.1667, 0.3655], ["C", 0.1667, 0.6667, 0.3522], ["C", 0.3333, 0.0, 0.3522], ["C", 0.1667, 0.1667, 0.3522], ["C", 0.3333, 0.5, 0.3522], ["C", 0.5, 0.8333, 0.3522], ["C", 0.5, 0.3333, 0.3522], ["C", 0.6667, 0.6667, 0.3522], ["C", 0.8333, 0.0, 0.3522], ["C", 0.6667, 0.1667, 0.3522], ["C", 0.8333, 0.5, 0.3522], ["C", 0.0, 0.8333, 0.3522], ["C", 0.0, 0.3333, 0.3522], ["H", 0.1667, 0.6667, 0.3296], ["H", 0.3333, 0.0, 0.3296], ["H", 0.1667, 0.1667, 0.3296], ["H", 0.3333, 0.5, 0.3296], ["H", 0.5, 0.8333, 0.3296], ["H", 0.5, 0.3333, 0.3296], ["H", 0.6667, 0.6667, 0.3296], ["H", 0.8333, 0.0, 0.3296], ["H", 0.6667, 0.1667, 0.3296], ["H", 0.8333, 0.5, 0.3296], ["H", 0.0, 0.8333, 0.3296], ["H", 0.0, 0.3333, 0.3296], ["Si", 0.0025, 0.5008, 0.9997], ["Si", 0.1656, 0.8308, 0.0003], ["Si", 0.9984, 0.9984, 0.0002], ["Si", 0.1632, 0.3299, 0.9992], ["Si", 0.3327, 0.6669, 0.0004], ["Si", 0.3317, 0.1657, 0.0009], ["Si", 0.4996, 0.4991, 0.0005], ["Si", 0.666, 0.8315, 0.0006], ["Si", 0.4983, 0.9981, 0.0005], ["Si", 0.666, 0.3328, 0.0003], ["Si", 0.8318, 0.6662, 0.9999], ["Si", 0.8328, 0.1652, 0.0001], ["C", 0.1666, 0.6657, 0.0142], ["C", 0.3321, 0.9987, 0.0134], ["C", 0.1659, 0.1655, 0.0132], ["C", 0.3311, 0.4977, 0.0122], ["C", 0.5002, 0.8333, 0.013], ["C", 0.4994, 0.3328, 0.0135], ["C", 0.6659, 0.6655, 0.0141], ["C", 0.8318, 0.9984, 0.0135], ["C", 0.6661, 0.1656, 0.0129], ["C", 0.8337, 0.4994, 0.0121], ["C", 0.9992, 0.8323, 0.0127], ["C", 0.999, 0.3329, 0.0131], ["Si", 0.1665, 0.6663, 0.0533], ["Si", 0.3329, 0.9995, 0.0532], ["Si", 0.1666, 0.1665, 0.053], ["Si", 0.3324, 0.4991, 0.0527], ["Si", 0.5001, 0.8336, 0.0531], ["Si", 0.4999, 0.3334, 0.0532], ["Si", 0.6667, 0.6665, 0.0533], ["Si", 0.8329, 0.9995, 0.0531], ["Si", 0.6668, 0.1664, 0.053], ["Si", 0.8334, 0.4998, 0.0527], ["Si", 0.9997, 0.8332, 0.0529], ["Si", 1.0, 0.3335, 0.0529], ["C", 0.1667, 0.5, 0.0662], ["C", 0.3333, 0.8333, 0.0662], ["C", 0.1667, 1.0, 0.0662], ["C", 0.3333, 0.3333, 0.0662], ["C", 0.5, 0.6667, 0.0662], ["C", 0.5, 0.1667, 0.0662], ["C", 0.6667, 0.5, 0.0662], ["C", 0.8333, 0.8333, 0.0662], ["C", 0.6667, 1.0, 0.0662], ["C", 0.8333, 0.3333, 0.0662], ["C", 0.0, 0.6667, 0.0662], ["C", 0.0, 0.1667, 0.0662], ["Si", 0.1667, 0.5, 0.1062], ["Si", 0.3333, 0.8333, 0.1062], ["Si", 0.1667, 1.0, 0.1062], ["Si", 0.3333, 0.3333, 0.1062], ["Si", 0.5, 0.6667, 0.1062], ["Si", 0.5, 0.1667, 0.1062], ["Si", 0.6667, 0.5, 0.1062], ["Si", 0.8333, 0.8333, 0.1062], ["Si", 0.6667, 1.0, 0.1062], ["Si", 0.8333, 0.3333, 0.1062], ["Si", 0.0, 0.6667, 0.1062], ["Si", 0.0, 0.1667, 0.1062], ["C", 0.1667, 0.6667, 0.1195], ["C", 0.3333, 0.0, 0.1195], ["C", 0.1667, 0.1667, 0.1195], ["C", 0.3333, 0.5, 0.1195], ["C", 0.5, 0.8333, 0.1195], ["C", 0.5, 0.3333, 0.1195], ["C", 0.6667, 0.6667, 0.1195], ["C", 0.8333, 0.0, 0.1195], ["C", 0.6667, 0.1667, 0.1195], ["C", 0.8333, 0.5, 0.1195], ["C", 0.0, 0.8333, 0.1195], ["C", 0.0, 0.3333, 0.1195], ["Si", 0.1667, 0.6667, 0.1593], ["Si", 0.3333, 0.0, 0.1593], ["Si", 0.1667, 0.1667, 0.1593], ["Si", 0.3333, 0.5, 0.1593], ["Si", 0.5, 0.8333, 0.1593], ["Si", 0.5, 0.3333, 0.1593], ["Si", 0.6667, 0.6667, 0.1593], ["Si", 0.8333, 0.0, 0.1593], ["Si", 0.6667, 0.1667, 0.1593], ["Si", 0.8333, 0.5, 0.1593], ["Si", 0.0, 0.8333, 0.1593], ["Si", 0.0, 0.3333, 0.1593], ["C", 1.0, 0.5, 0.1724], ["C", 0.1667, 0.8333, 0.1724], ["C", 0.0, 0.0, 0.1724], ["C", 0.1667, 0.3333, 0.1724], ["C", 0.3333, 0.6667, 0.1724], ["C", 0.3333, 0.1667, 0.1724], ["C", 0.5, 0.5, 0.1724], ["C", 0.6667, 0.8333, 0.1724], ["C", 0.5, 1.0, 0.1724], ["C", 0.6667, 0.3333, 0.1724], ["C", 0.8333, 0.6667, 0.1724], ["C", 0.8333, 0.1667, 0.1724], ["Si", 1.0, 0.5, 0.2123], ["Si", 0.1667, 0.8333, 0.2123], ["Si", 0.0, 0.0, 0.2123], ["Si", 0.1667, 0.3333, 0.2123], ["Si", 0.3333, 0.6667, 0.2123], ["Si", 0.3333, 0.1667, 0.2123], ["Si", 0.5, 0.5, 0.2123], ["Si", 0.6667, 0.8333, 0.2123], ["Si", 0.5, 1.0, 0.2123], ["Si", 0.6667, 0.3333, 0.2123], ["Si", 0.8333, 0.6667, 0.2123], ["Si", 0.8333, 0.1667, 0.2123], ["C", 0.1667, 0.6667, 0.2256], ["C", 0.3333, 0.0, 0.2256], ["C", 0.1667, 0.1667, 0.2256], ["C", 0.3333, 0.5, 0.2256], ["C", 0.5, 0.8333, 0.2256], ["C", 0.5, 0.3333, 0.2256], ["C", 0.6667, 0.6667, 0.2256], ["C", 0.8333, 0.0, 0.2256], ["C", 0.6667, 0.1667, 0.2256], ["C", 0.8333, 0.5, 0.2256], ["C", 0.0, 0.8333, 0.2256], ["C", 0.0, 0.3333, 0.2256], ["H", 0.1667, 0.6667, 0.2482], ["H", 0.3333, 0.0, 0.2482], ["H", 0.1667, 0.1667, 0.2482], ["H", 0.3333, 0.5, 0.2482], ["H", 0.5, 0.8333, 0.2482], ["H", 0.5, 0.3333, 0.2482], ["H", 0.6667, 0.6667, 0.2482], ["H", 0.8333, 0.0, 0.2482], ["H", 0.6667, 0.1667, 0.2482], ["H", 0.8333, 0.5, 0.2482], ["H", 0.0, 0.8333, 0.2482], ["H", 0.0, 0.3333, 0.2482], ["O", 0.8863, 0.45, 0.7555], ["O", 0.5895, 0.5326, 0.8019], ["Ge", 0.3742, 0.0979, 0.6863], ["O", 0.3448, 0.9289, 0.8232], ["Ge", 0.6631, 0.6635, 0.9515], ["O", 0.3314, 0.0168, 0.6522], ["O", 0.3279, 0.6776, 0.966], ["Ge", 0.1989, 0.818, 0.7616], ["O", 0.5112, 0.4919, 0.6117], ["O", 0.0575, 0.3503, 0.7851], ["Ge", 0.7796, 0.3078, 0.7332], ["O", 0.9944, 0.2948, 0.6561], ["O", 0.3906, 0.8968, 0.7589], ["O", 0.0373, 0.8695, 0.6586], ["Ge", 0.3233, 0.1408, 0.7771], ["O", 0.1794, 0.9611, 0.7778], ["O", 0.1449, 0.6595, 0.7815], ["O", 0.1381, 0.1441, 0.6545], ["O", 0.9503, 0.3779, 0.8383], ["Dy", 0.0721, 0.2737, 0.8246], ["Ge", 0.0628, 0.4867, 0.7655], ["O", 0.5612, 0.7378, 0.8349], ["O", 0.5119, 0.5098, 0.9658], ["O", 0.5171, 0.3752, 0.9048], ["Ge", 0.6153, 0.4583, 0.6963], ["O", 0.3144, 0.4679, 0.8237], ["Ge", 0.4806, 0.1063, 0.8291], ["O", 0.229, 0.7087, 0.9165], ["O", 0.8665, 0.509, 0.6563], ["Ge", 0.1581, 0.994, 0.6337], ["O", 0.1652, 0.818, 0.966], ["O", 0.3344, 0.7061, 0.6127], ["O", 0.0729, 0.5153, 0.6829], ["O", 0.138, 0.258, 0.7031], ["Ge", 0.6836, 0.881, 0.6473], ["O", 0.2869, 0.2835, 0.7831], ["O", 0.0193, 0.5149, 0.965], ["Ge", 0.4864, 0.0552, 0.7398], ["O", 0.0832, 0.0751, 0.8322], ["O", 0.8292, 0.6613, 0.6123], ["Ge", 0.1693, 0.6685, 0.9499], ["O", 0.7256, 0.2924, 0.8836], ["O", 0.6588, 0.8153, 0.9657], ["O", 0.4097, 0.1682, 0.7443], ["Ge", 0.9914, 0.1564, 0.9503], ["O", 0.8531, 0.0229, 0.6553], ["Dy", 0.3618, 0.3692, 0.6445], ["O", 0.1456, 0.3108, 0.9646], ["O", 0.877, 0.2549, 0.7115], ["Ge", 0.7701, 0.792, 0.7052], ["O", 0.847, 0.1629, 0.6107], ["Ge", 0.7317, 0.5061, 0.6327], ["O", 0.6616, 0.7637, 0.6753], ["Ge", 0.3854, 0.6204, 0.8475], ["O", 0.8538, 0.7839, 0.8229], ["O", 0.4958, 0.4905, 0.7166], ["O", 0.153, 0.3095, 0.6126], ["Ge", 0.5453, 0.2446, 0.888], ["O", 0.6683, 0.7757, 0.7353], ["O", 0.9954, 0.0072, 0.9657], ["Dy", 0.4632, 0.8838, 0.9179], ["O", 0.4077, 0.5818, 0.7659], ["O", 0.4726, 0.0295, 0.7029], ["O", 0.3032, 0.1551, 0.6122], ["Ge", 0.9941, 0.9055, 0.8468], ["O", 0.472, 0.1974, 0.7997], ["O", 0.4962, 0.0097, 0.9651], ["O", 0.6766, 0.3485, 0.7103], ["O", 0.1847, 0.8554, 0.6124], ["Ge", 0.0801, 0.0812, 0.6908], ["O", 0.1487, 0.4841, 0.7336], ["Ge", 0.9918, 0.4509, 0.6482], ["O", 0.4407, 0.1885, 0.8579], ["O", 0.6546, 0.1346, 0.832], ["O", 0.8751, 0.1349, 0.8622], ["O", 0.0939, 0.8207, 0.8573], ["O", 0.6754, 0.3468, 0.613], ["O", 0.4876, 0.1203, 0.9173], ["O", 0.6644, 0.1473, 0.7511], ["Ge", 0.5578, 0.5414, 0.8897], ["O", 0.022, 0.5039, 0.6129], ["Dy", 0.0373, 0.7164, 0.6886], ["O", 0.1122, 0.7658, 0.7299], ["Ge", 0.6748, 0.6608, 0.8293], ["O", 0.2502, 0.7521, 0.6631], ["O", 0.6679, 0.8259, 0.6125], ["Ge", 0.7992, 0.2476, 0.8543], ["O", 0.8966, 0.8947, 0.8781], ["Ge", 0.4871, 0.6347, 0.7325], ["O", 0.6781, 0.9471, 0.9053], ["O", 0.509, 0.8625, 0.6559], ["Ge", 0.3556, 0.8645, 0.6326], ["Ge", 0.3753, 0.6976, 0.6759], ["O", 0.343, 0.1666, 0.9659], ["O", 0.204, 0.0301, 0.7024], ["Ge", 0.8464, 0.0175, 0.8908], ["Ge", 0.4966, 0.17, 0.9524], ["O", 0.9269, 0.9574, 0.7092], ["O", 0.6551, 0.6707, 0.9155], ["O", 0.2466, 0.6581, 0.8484], ["O", 0.6598, 0.5587, 0.8598], ["O", 0.4051, 0.7129, 0.7122], ["O", 0.8176, 0.667, 0.9653], ["O", 0.4068, 0.5595, 0.881], ["O", 0.338, 0.5332, 0.6638], ["O", 0.8415, 0.1613, 0.9655], ["O", 0.6529, 0.3199, 0.9653], ["Ge", 0.4083, 0.4655, 0.7918], ["Ge", 0.2612, 0.8298, 0.854], ["O", 0.4948, 0.0025, 0.6115], ["O", 0.7956, 0.6399, 0.7028], ["O", 0.0094, 0.0091, 0.6112], ["O", 0.4426, 0.2811, 0.6806], ["Ge", 0.9857, 0.1599, 0.6316], ["Ge", 0.0611, 0.3692, 0.7051], ["O", 0.9851, 0.1422, 0.9144], ["O", 0.4006, 0.9161, 0.878], ["O", 0.6165, 0.5019, 0.6593]]}, "definitions": "The barrier for holes is the channel's valence edge less the insulator's, and that for electrons is the insulator's conduction edge less the channel's. By our own rule, the glass's valence edge passes over one filled level for every 20 anions, which in oxides usually puts it 0.2 to 0.7 eV under the highest, and with nitrogen can put it further. Its conduction edge passes over up to as many empty levels that are spread over fewer than ten atoms.", "run_times": ["r²SCAN and HSE06 on the channel's crystal in our DFT code (8 atoms): 8 s on 16 vCPUs (Intel Xeon).", "melt, quench and vibrations of the glass with PET-MAD, 6 runs (112 atoms): 1,043 to 1,981 s each on 4 vCPUs (AMD EPYC, Intel Xeon).", "r²SCAN relaxation of the glass in our DFT code, 6 runs (112 atoms): 235 to 755 s each on 16 vCPUs (Intel Xeon).", "levels of the glass in our DFT code, once with HSE06 and twice with dielectric-dependent PBE0, 6 runs (112 atoms): 383 to 974 s each on 16 vCPUs (AMD EPYC, Intel Xeon).", "melt and quench of the insulator on the channel with PET-MAD, 10 runs (286 atoms): 770 to 3,437 s each on 16 vCPUs (AMD EPYC, Intel Xeon).", "r²SCAN relaxation of the stack in our DFT code, 10 runs (382 atoms): 250 to 632 s each on 16 vCPUs (AMD EPYC, Intel Xeon)."]}